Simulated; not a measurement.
{"formula": "Sc2Ni3Pt3", "space_group": "Pmmm", "property": "relaxed structure and formation energy", "method": {"name": "r²SCAN", "program": "our DFT code", "known_error": "On magnetic metals in our tests, it missed measured formation enthalpies by 0.08 eV per atom and volumes by 2% on average. Its competing phases and elements may have used any of our builds. Put on one zero, their energies agreed within 0.13 meV per atom in nine of ten, but about one magnetic run in fifty ended in another state."}, "notes": ["A learned potential took the relaxation's first steps, and DFT finished it. No distortion of lower symmetry was looked for, except any that an order of spins or orbitals brings, so the crystal may be unstable against one.", "The values with spin–orbit coupling rest on a further run, with no atom moved and the spins started along c. All the others leave it out. In our tests on six compounds, our DFT code and VASP differed by 0.01 eV per atom on average in the coupling's effect on the formation energy.", "The hull is built from a list of measured and predicted phases of these elements, in the same method. Most of those were relaxed by a learned potential and then loosely by DFT, which in a few left the potential's cell as it was.", "In our tests the cohesive energies of 22 transition metals missed by 0.4 eV per atom on average, and a compound carries its elements' errors in proportion.", "The states at the Fermi level are averaged over about 0.1 eV.", "A label such as Ni1 counts that element's sites, in the structure's order.", "The formation energy is relative to hcp Sc (ferromagnetic in r²SCAN, unlike the real metal; the moments lower that metal by about 40 meV per Sc atom), ferromagnetic fcc Ni and fcc Pt.", "r²SCAN can give a metal moments that are too large, or that the real one lacks, and can choose the wrong order."], "structure": {"cell": {"a": 3.869, "b": 3.881, "c": 7.576}, "sites": [["Sc", "2q", 0, 0, 0.2457], ["Ni", "1b", 0.5, 0, 0], ["Ni", "2t", 0.5, 0.5, 0.244], ["Pt", "1d", 0.5, 0, 0.5], ["Pt", "1e", 0, 0.5, 0], ["Pt", "1g", 0, 0.5, 0.5]], "relaxed_in": "r²SCAN", "before_relaxation": {"source": "a calculated one from the Alexandria database", "space_group": "Pmmm", "cell": {"a": 3.894, "b": 3.915, "c": 7.658}, "sites": [["Sc", "2q", 0, 0, 0.2453], ["Ni", "1b", 0.5, 0, 0], ["Ni", "2t", 0.5, 0.5, 0.2445], ["Pt", "1d", 0.5, 0, 0.5], ["Pt", "1e", 0, 0.5, 0], ["Pt", "1g", 0, 0.5, 0.5]]}}, "values": {"formation_energy_eV_per_atom": -0.802, "energy_above_hull_meV_per_atom": 9, "cohesive_energy_eV_per_atom": 5.68, "band_gap_eV": 0.0, "states_at_fermi_level_per_eV_per_atom": 0.55, "unenhanced_sommerfeld_coefficient_mJ_per_K2_per_mol_of_atoms": 1.3, "density_g_per_cm3": 12.43, "volume_Å3_per_atom": 14.22, "magnetic_order": "ferromagnetic", "kind_of_order_is_decided_in_this_method": true, "net_moment_μB_per_formula_unit": 1.26, "formation_energy_with_spin_orbit_eV_per_atom": -0.787, "band_gap_with_spin_orbit_eV": 0.0, "states_at_fermi_level_with_spin_orbit_per_eV_per_atom": 0.54, "dimensions_of_bonding": 3, "is_polar": false, "nearest_neighbours_Å": {"Ni–Ni": 2.68, "Ni–Pt": 2.68, "Sc–Ni": 2.68, "Sc–Pt": 2.69}, "neighbours": {"Sc": "6 Ni (2 at 2.68 and 4 at 2.74 Å) and 6 Pt (2 at 2.69 and 4 at 2.73 Å) [cuboctahedron]", "Ni1": "4 Ni at 2.68 Å, 4 Sc at 2.68 Å and 4 Pt at 2.74 Å [cuboctahedron]", "Ni2": "6 Pt (2 at 2.68 and 4 at 2.74 Å), 2 Ni at 2.68 Å and 4 Sc at 2.74 Å [cuboctahedron]", "Pt1": "4 Sc at 2.73 Å, 4 Pt at 2.74 Å and 4 Ni at 2.74 Å [cuboctahedron]", "Pt2": "8 Ni (4 at 2.68 and 4 at 2.74 Å) and 4 Sc at 2.69 Å [cuboctahedron]", "Pt3": "4 Sc at 2.73 Å, 4 Ni at 2.74 Å and 4 Pt at 2.74 Å [cuboctahedron]"}, "shortest_distances_of_other_pairs_Å": {"Sc–Sc": 3.72}, "lowest_mixture_of_other_formulas": [{"formula": "Sc2NiPt3", "space_group": "Cmmm", "share_of_atoms": 0.75, "formation_energy_eV_per_atom": -1.08, "structure_is_by_analogy": true}, {"formula": "Ni", "share_of_atoms": 0.25}], "energy_above_that_mixture_meV_per_atom": 9}, "notes_on_the_results": {"notes": ["Another structure of this formula, one built by analogy with a form of Sc₂Rh₃Pt₃, in space group Pmmm too but with its atoms arranged differently, lies 6 meV per atom below the crystal. That structure has a formation energy of −0.808 eV per atom and 14.2 Å³ per atom, and is listed with 8 atoms in its primitive cell. On its own mesh of k-points, that structure's gap is zero in r²SCAN.", "The relaxed crystal is itself among the listed phases, one from Alexandria."]}, "run_times": {"relaxation_and_ground_state": ["The learned potential PET-OMat, first guess at the structure, which DFT may not use (8 atoms): 11 s on 4 vCPUs (AMD EPYC).", "Our DFT code, r²SCAN single point, 7 runs (8 atoms): from 10 s (294 k-points, light settings) to 19 s (320 k-points, spin-polarised, light settings) on 4 vCPUs (AMD EPYC), summing to 1.9 min.", "Our DFT code, r²SCAN single point, 13 runs (spin-polarised): from 11 s (16 atoms, 160 k-points, light settings) to 35 s (16 atoms, 400 k-points) on 16 vCPUs (AMD EPYC), summing to 4.6 min.", "Our DFT code, r²SCAN relaxation, 3 runs (spin-polarised): from 13 s (8 atoms, 320 k-points, 5 steps) to 58 s (16 atoms, 400 k-points, 4 steps) on 16 vCPUs (AMD EPYC), summing to 91 s.", "Our DFT code, r²SCAN single point, 5 runs (16 atoms, spin-polarised, light settings): from 21 s (150 k-points) to 55 s (160 k-points) on 16 vCPUs (AMD EPYC), summing to 3.0 min.", "Our DFT code, r²SCAN single point with band energies (8 atoms, 800 k-points, bands at 304 k-points, spin-polarised): 21 s on 16 vCPUs (AMD EPYC).", "Our DFT code, r²SCAN single point with density of states (8 atoms, 160 k-points, 1,280-point k-mesh for the density of states, spin-polarised): 11 s on 16 vCPUs (AMD EPYC).", "Our DFT code, r²SCAN+SOC single point with density of states (8 atoms, 160 k-points, 1,280-point k-mesh for the density of states): 54 s on 16 vCPUs (AMD EPYC).", "Together these used 3.0 vCPU-hours."]}}